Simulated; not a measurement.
{"reaction": "Ba(NEt2)2 → Ba(NHEt)(NEt2) + C2H4", "what": "Loss of an alkene from NEt2 in bis(diethylamido)barium, in the gas", "ligands": {"NEt2": "diethylamido", "NHEt": "ethylamido"}, "about": "Each species is calculated as one uncharged molecule in vacuum, in its lowest form found, whatever its form in a real solid, liquid or vapour. Molecules are chosen to fill series, and some have never been made.", "series": ["Loss of an alkene from NEt2 in M(NEt2)2, in the gas", "Loss of an alkene from X in BaX2, in the gas"], "method": {"program": "The DFT code, in Gaussian basis sets, with all electrons and scalar relativity (X2C).", "structures": "Shapes, conformers and spins were searched with the learned potential OrbMol-v2. The lowest few of each spin were then relaxed in PBE0-D3(BJ), which also gave the harmonic vibrations. That used x2c-TZVPPall on C and H, and the energies' basis on other atoms.", "energies": "Single points on those structures, each with a search for lower electronic states, in x2c-TZVPPall (quadruple zeta from K on) with added diffuse functions, and with no counterpoise correction. Open shells are unrestricted, and so is a singlet where that lowers it. Each species has the spin that is lowest in ωB97M-V, which is the main method. ωB97M(2) is a double hybrid.", "CCSD(T)": "On restricted Hartree–Fock orbitals, in x2c-TZVPPall, plus MP2's change on going to x2c-QZVPPall with added diffuse functions. Hf to Hg instead have cc-pwCVTZ-PP and cc-pwCVQZ-PP, with core potentials. The valence is correlated, with any shells just under it, and the rest is frozen. It isn't extrapolated to a complete basis.", "thermal_terms": "An ideal gas at 1 bar, of rigid rotors with PBE0-D3(BJ)'s unscaled harmonic vibrations. The entropy of modes under about 100 cm⁻¹ is damped by Grimme's formula. Only one conformer counts, so entropies and free energies of floppy molecules are rough. All the methods share these terms, and the spin–orbit shift.", "charges_and_bond_orders": "Intrinsic charges and spin populations come from the DFT code's own form of intrinsic atomic orbitals, and bond orders are Wiberg–Mayer indices in similar orbitals.", "spin_orbit_coupling": "Its shift is that of self-consistent two-component PBE0, in a triple-zeta basis with spin–orbit core potentials on heavy atoms. A light degenerate radical has its first-order lowering instead, and a free F, Cl or Br atom has its hydride's shift plus that lowering (an atom's from the DFT code's built-in PBE atom)."}, "check_against_measurements": "This kind of step is unchecked, as the check had no such case. On 16 measured enthalpies of reductive elimination (of H2, CH4, SiH4 or a halogen, mostly from groups 13 and 14), ωB97M-V is off by a mean of 11 kJ/mol (3.7%), and passes the marks that were set beforehand.", "check_of_the_search": "Of 139 random reactions that were searched again, with 2.5 times the effort and other random starts, 0 of 263 species and 2 of 32 saddles came out over 4 kJ/mol lower. The largest fall in a barrier was 41 kJ/mol (13%). The reaction enthalpies moved by a mean of 0.1 kJ/mol (0.04%). That leaves out 1 whose repeat hadn't ended.", "products_less_reactants": {"enthalpy_at_298_K_kJ_per_mol": {"ωB97M-V": 79.8, "PBE0-D3(BJ)": 94.8, "r²SCAN-D4": 86.0, "ωB97M(2)": 82.2, "CCSD(T)": 77.4}, "agreement": "The 5 values agree on its sign. They span 17 kJ/mol, or 22% of ωB97M-V's.", "its_parts_kJ_per_mol": {"ωB97M-V electronic energy": 89.2, "spin–orbit shift": 0.1, "PBE0-D3(BJ) zero-point energy": -12.7, "heating to 298 K": 3.2}, "PBE0-D3(BJ)_entropy_at_298_K_J_per_mol_K": 167, "ωB97M-V_Gibbs_energy_at_1_bar_kJ_per_mol": {"298 K": 30, "500 K": -5, "700 K": -40}, "D3(BJ)_dispersion's_part_of_PBE0's_value_kJ_per_mol": 17.1}, "barrier": {"path": "One step, in the reactant's spin, in which a hydrogen moves from the alkyl group's second carbon to the ligand's donor atom, whose bond to that group breaks. No other mechanism was searched, and one may be faster.", "no_result": "In 32 tries the learned potential OrbMol-v2 found no saddle point that joins these reactants and products. That doesn't show that there is none."}, "species": [{"species": "Ba(NEt2)2", "name": "bis(diethylamido)barium", "formula": "C8H20BaN2", "spin": "singlet", "starts_relaxed": {"by the learned potential": 48, "by DFT, until clearly higher": 2}, "in_PBE0-D3(BJ)": {"bonds_to_the_centre": [{"ligand": "NEt2", "count": 1, "distances_Å": {"Ba–N": 2.394}, "bond_order": 0.37, "relaxed_force_constant_N_per_m": 139, "ligand's_intrinsic_charge_e": -0.95}, {"ligand": "NEt2", "count": 1, "distances_Å": {"Ba–N": 2.424}, "bond_order": 0.36, "relaxed_force_constant_N_per_m": 126, "ligand's_intrinsic_charge_e": -0.93}], "angles_degrees": {"N–Ba–N": [109]}, "centre's_charge_e": {"intrinsic": 1.89, "Bader": 1.48}, "dipole_moment_D": 5.49, "highest_filled_level_eV": -4.53, "orbital_gap_eV": 3.43, "zero_point_energy_kJ_per_mol": 713.9, "entropy_at_298_K_J_per_mol_K": 555, "strongest_harmonic_infrared_bands_[cm⁻¹,km/mol]": [[1221, 92], [2868, 266], [2880, 203], [2890, 562], [3117, 134]], "atoms_Å": "Ba 0.000 0.000 0.000; C -1.819 3.222 0.409; C -2.366 2.246 1.434; N -1.619 1.020 1.439; C -1.930 0.176 2.554; C -3.332 -0.434 2.564; H -0.789 3.501 0.653; H -1.811 2.778 -0.591; H -2.414 4.136 0.370; H -2.338 2.726 2.432; H -3.439 2.092 1.222; H -1.782 0.701 3.518; H -1.207 -0.666 2.583; H -3.471 -1.104 3.417; H -4.095 0.344 2.625; H -3.512 -1.000 1.645; C 2.025 2.236 -1.645; C 0.867 2.077 -2.616; N -0.060 1.088 -2.165; C -1.199 0.996 -3.024; C -2.205 -0.018 -2.504; H 2.564 1.288 -1.520; H 1.672 2.578 -0.665; H 2.751 2.973 -1.992; H 0.386 3.067 -2.739; H 1.282 1.836 -3.616; H -0.919 0.712 -4.058; H -1.717 1.970 -3.128; H -2.575 0.261 -1.510; H -1.760 -1.020 -2.451; H -3.077 -0.095 -3.156"}}, {"species": "Ba(NHEt)(NEt2)", "name": "(diethylamido)(ethylamido)barium", "formula": "C6H16BaN2", "spin": "singlet", "starts_relaxed": {"by the learned potential": 40, "by DFT, until clearly higher": 3}, "in_PBE0-D3(BJ)": {"bonds_to_the_centre": [{"ligand": "NHEt", "count": 1, "distances_Å": {"Ba–N": 2.386}, "bond_order": 0.38, "relaxed_force_constant_N_per_m": 144, "ligand's_intrinsic_charge_e": -0.97}, {"ligand": "NEt2", "count": 1, "distances_Å": {"Ba–N": 2.432}, "bond_order": 0.37, "relaxed_force_constant_N_per_m": 126, "ligand's_intrinsic_charge_e": -0.95}], "angles_degrees": {"N–Ba–N": [120]}, "centre's_charge_e": {"intrinsic": 1.91, "Bader": 1.5}, "dipole_moment_D": 4.57, "highest_filled_level_eV": -4.59, "orbital_gap_eV": 3.5, "zero_point_energy_kJ_per_mol": 567.0, "entropy_at_298_K_J_per_mol_K": 503, "strongest_harmonic_infrared_bands_[cm⁻¹,km/mol]": [[1194, 96], [2860, 105], [2876, 217], [2890, 412], [2921, 129]], "atoms_Å": "Ba 0.000 0.000 0.000; C 2.938 -1.627 -2.717; C 1.533 -1.871 -2.175; N 0.669 -0.721 -2.173; H 3.430 -0.826 -2.159; H 2.886 -1.311 -3.763; H 3.561 -2.526 -2.667; H 1.107 -2.737 -2.712; H 1.641 -2.234 -1.131; H 0.505 -0.418 -3.127; C -1.367 1.658 2.691; C -1.888 2.461 1.512; N -1.439 1.944 0.255; C -1.953 2.734 -0.826; C -1.504 2.212 -2.179; H -1.709 0.616 2.646; H -0.271 1.666 2.727; H -1.718 2.065 3.641; H -1.579 3.516 1.656; H -2.994 2.483 1.576; H -3.060 2.765 -0.815; H -1.640 3.793 -0.739; H -1.901 2.822 -2.993; H -1.846 1.186 -2.345; H -0.412 2.222 -2.269"}}, {"species": "C2H4", "name": "ethylene", "formula": "C2H4", "smiles": "C=C", "spin": "singlet"}], "run_times": ["search over shapes, conformers and spins, with the learned potential OrbMol-v2, 3 runs (6 to 31 atoms): 14 to 312 s each on 4 vCPUs (AMD EPYC, Intel Xeon).", "PBE0-D3(BJ) relaxations and vibrations, in the DFT code, 2 runs (25 to 31 atoms): 378 to 650 s each on 16 vCPUs (AMD EPYC, Intel Xeon).", "single points in four functionals, with PBE0's charges and bond orders, in the DFT code, 2 runs (25 to 31 atoms): 166 to 245 s each on 16 vCPUs (AMD EPYC).", "PBE0-D3(BJ) relaxations and vibrations, in the DFT code (6 atoms): 10 s on 4 vCPUs (AMD EPYC).", "single points in four functionals, with PBE0's charges and bond orders, in the DFT code (6 atoms): 17 s on 4 vCPUs (AMD EPYC).", "PBE0 single points without and with spin–orbit coupling, in the DFT code (31 atoms): 13 s on 16 vCPUs (AMD EPYC).", "CCSD(T) in a triple-zeta basis, and MP2 in a quadruple-zeta one, in the DFT code, 2 runs (25 to 31 atoms): 38 to 54 s each on one H200.", "PBE0 single points without and with spin–orbit coupling, in the DFT code (25 atoms): 13 s on 8 vCPUs (AMD EPYC).", "PBE0 single points without and with spin–orbit coupling, in the DFT code (6 atoms): 3 s on 4 vCPUs (AMD EPYC).", "CCSD(T) in a triple-zeta basis, and MP2 in a quadruple-zeta one, in the DFT code (6 atoms): 5 s on 4 vCPUs (AMD EPYC).", "search for the saddle point, with the learned potential OrbMol-v2 (31 atoms): 1,055 s on 4 vCPUs (AMD EPYC)."]}